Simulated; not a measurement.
{"formula": "Cu2ZnGeSe4", "space_group": "I-42m", "property": "lattice thermal conductivity", "of": {"temperature_K": 300}, "method": {"name": "the phonons' Boltzmann equation with three-phonon, four-phonon and isotope scattering but none by electrons, and wave-like tunnelling between branches, on forces from r²SCAN", "program": "The DFT code, phono3py 4.13 and FourPhonon 1.3, with our own scripts for the force constants", "known_error": "In our test of r²SCAN near 300 K on 44 crystals that are bonded in three dimensions, it lay typically 13% above single crystals' measured values and 50% above polycrystals', and one in ten was off by a factor of 2. None of those was a metal or a magnet, or held hydrogen."}, "notes": ["The crystal is taken as perfectly ordered, and any mixing of its elements on one kind of site, as in a solid solution, would usually lower the conductivity, and greatly if their masses differ widely.", "The conductivity is a mean over directions, for the perfect lattice as it is at 0 K, whether or not that survives to this temperature.", "The force constants were fitted to the forces in 140 randomly displaced supercells, without the long-range forces of Born charges, which need a gap.", "In r²SCAN the crystal has no gap, or one of under 0.1 eV. Heat that electrons carry, which is most of a good metal's, is left out, and so is their scattering of phonons. In our test, InAs, InSb and black phosphorus, whose calculated gaps are under 0.1 eV, came within 13% of their measured conductivities. Cu, TiC and θ-TaN came within 15% of the lattice's part in published calculations that have that scattering, but W was 4 times as high. Al was about 2 to 3.5 times as high as published even without it. TiN, HfN, TaC and NbC, which were checked for their high values, were 4 to 9 times as high as published lattice parts.", "The strongest bonds set the cubic forces' share, which says little of a loosely held atom.", "The carriers' medians are weighted by the heat that each mode carries, and that of the free path needn't be the product of the other two. These medians follow whichever modes still carry the heat, so more scattering can raise them.", "Branches are counted from the lowest at each wavevector.", "The phonons' mesh has 1,210 wavevectors, and a listed mode's share of the heat is that of all its equivalent wavevectors together. The modes nearest Γ also stand for the longer waves that the mesh misses, so their shares, and those of the lowest frequencies, depend on the mesh.", "Tunnelling between branches is in the conductivity, and is left out of the shares of the heat and of the medians. Tunnelling isn't calculated again for any figure in grains, with one isotope or without four-phonon scattering.", "The grains' walls are taken to scatter every phonon.", "The heat capacity and the diffusivity too are the vibrations' alone.", "The supercells' electrons are smeared by 0.2 eV, which weakens any anomaly that comes from the Fermi surface.", "Wavevectors q are in the reciprocal axes of the conventional cell.", "The remaining notes are on the crystal's structure and ground state.", "Another structure of this formula, one from our own calculations in space group I-4, lies 5 meV per atom below the crystal.", "r²SCAN puts Cu's and Ag's filled d levels too high, so such a compound's gap is typically 0.6 to 1.1 eV too narrow, and can close."], "values": {"conductivity_W_per_m_K": 7.0, "conductivity_by_axis_W_per_m_K": {"a": 7.4, "b": 7.4, "c": 6.4}, "isotopically_pure_conductivity_W_per_m_K": 7.1, "conductivity_in_100_nm_grains_W_per_m_K": 3.0, "lattice_thermal_diffusivity_mm2_per_s": 3.9, "isochoric_heat_capacity_MJ_per_m3_K": 1.81, "heat_carriers": {"median_free_path_nm": 170, "median_speed_km_per_s": 2.4, "median_lifetime_ps": 69, "percent_of_heat_capacity_that_carries_half_the_heat": 0.46}, "frequency_below_which_heat_is_carried_cm-1": {"50%": 32, "90%": 80}, "percent_of_heat_by_frequency_cm-1": {"0 to 20": 16, "20 to 40": 50, "40 to 60": 17, "60 to 80": 6, "80 to 100": 5, "100 to 120": 3, "over 120": 2}, "percent_of_heat_by_branch": {"1": 32, "2": 25, "3": 28, "4": 1, "5": 1, "6": 4, "7 to 24": 10}, "modes_that_carry_the_most_heat": [{"branch": 3, "at": "q = (1/11, 0, 0)", "equivalent_wavevectors": 4, "frequency_cm-1": 22, "speed_km_per_s": 4.1, "lifetime_ps": 250, "percent_of_heat": 8.4}, {"branch": 3, "at": "q = (1/11, 0, 1/5)", "equivalent_wavevectors": 8, "frequency_cm-1": 36, "speed_km_per_s": 4.3, "lifetime_ps": 69, "percent_of_heat": 4.7}, {"branch": 3, "at": "q = (0, 0, 1/5)", "equivalent_wavevectors": 2, "frequency_cm-1": 24, "speed_km_per_s": 4.1, "lifetime_ps": 190, "percent_of_heat": 3.6}, {"branch": 1, "at": "q = (1/11, 0, 1/5)", "equivalent_wavevectors": 8, "frequency_cm-1": 14, "speed_km_per_s": 1.8, "lifetime_ps": 310, "percent_of_heat": 3.5}, {"branch": 1, "at": "q = (1/11, 0, 0)", "equivalent_wavevectors": 4, "frequency_cm-1": 14, "speed_km_per_s": 2.6, "lifetime_ps": 220, "percent_of_heat": 3.1}, {"branch": 2, "at": "q = (1/11, 0, 0)", "equivalent_wavevectors": 4, "frequency_cm-1": 15, "speed_km_per_s": 2.6, "lifetime_ps": 220, "percent_of_heat": 3.0}, {"branch": 3, "at": "q = (1/11, 1/11, 0)", "equivalent_wavevectors": 4, "frequency_cm-1": 35, "speed_km_per_s": 4.3, "lifetime_ps": 86, "percent_of_heat": 2.8}, {"branch": 2, "at": "q = (1/11, 0, 1/5)", "equivalent_wavevectors": 8, "frequency_cm-1": 21, "speed_km_per_s": 2.6, "lifetime_ps": 110, "percent_of_heat": 2.5}], "heat_capacity_weighted_anharmonic_linewidth_percent_of_frequency": 2.3, "cubic_forces_at_classical_thermal_displacements_percent_of_harmonic": 22, "four_phonon_percent_of_heat_carrying_phonons_scattering": 14, "tunnelling_percent_of_conductivity": 2}, "measured": ["Measured on Cu2ZnGeSe4 (phase not stated): thermal conductivity 3.21 W/(m K) (300 K)."], "structure": {"cell": {"a": 5.58, "c": 11.187}, "sites": [["Cu", "4d", 0, 0.5, 0.25], ["Zn", "2a", 0, 0, 0], ["Ge", "2b", 0, 0, 0.5], ["Se", "8i", 0.2451, 0.2451, 0.3709]], "relaxed_in": "r²SCAN", "starting_structure": "a calculated one from the Materials Project"}, "ground_state": {"method": "r²SCAN", "program": "dft", "energy_above_hull_meV_per_atom": 8, "magnetic_order": "none"}, "notes_on_the_results": {"notes": ["The conductivity would be 17% higher without four-phonon scattering, and 1% lower in the relaxation-time approximation.", "Our own correction for the longest sound waves, which phono3py's mesh samples poorly, gives 16% of the conductivity.", "A separate calculation of its harmonic spectrum, by frozen waves, found no imaginary mode at its own wavevectors."]}, "run_times": {"this_property": ["Drawing of randomly displaced supercells: 1 s on 4 vCPUs (AMD EPYC).", "r²SCAN single point, 144 runs: from 14 s (24 atoms, 48 k-points) to 64 s (40 atoms, 60 k-points) on 16 vCPUs (AMD EPYC), summing to 70 min.", "phono3py and FourPhonon, phonon Boltzmann transport with three-phonon scattering and randomly sampled four-phonon processes, after a fit of force constants to given forces (8 atoms, 1,210 three-phonon q-points): 2.8 min on 16 vCPUs (AMD EPYC).", "Together these used 20 vCPU-hours."]}}